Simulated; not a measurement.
{"formula": "HfTi3O8", "space_group": "P-1", "property": "barrier to an ion's migration", "of": {"ion": "O", "charge": -2, "mechanism": "vacancy", "path": "the easiest"}, "method": {"name": "HSE06 in a supercell, on paths from nudged elastic bands in the learned potential PET-MAD", "program": "The DFT code, with UPET 0.3.1 and ASE 3.30 for the paths", "known_error": "In our tests on 21 barriers of charged defects in insulators, nearly all of them vacancies, HSE06 missed the measured one by 0.16 eV on average and was too low in 17, where r²SCAN missed by 0.13 eV."}, "notes": ["The barrier is the least energy, above the lowest form of one isolated vacancy, at which the hops that were found join into an endless path. The energy to make the vacancy, its binding to other defects, and zero-point motion are left out.", "The supercell has 96 atoms and repeats every 10.3 Å, with the crystal's lattice held. The vacancy is made by removing O²⁻, against a uniform background charge, so no polaron goes with it. The lattice is r²SCAN's, and HSE06's own could give another barrier. The potential has no notion of charge, so its own energies may be those of another charge.", "The potential's own figures and the hops' lengths come from structures that the learned potential PET-MAD relaxed and DFT didn't. The potential was trained on r²SCAN, and has no notion of charge.", "HSE06 samples the supercell's whole zone with one special k-point.", "DFT starts each form from the potential's structure, and can relax it into another, so two forms with one energy in DFT may have become the same.", "Within one search, any second potential only recalculates the energies, with no atom moved, and its figures aren't given here.", "An element's sites are numbered in the order in which the structure lists them.", "The search follows a limited number of forms and hops, and can miss a lower path.", "Fixed settings of the search for hops, unless a run says otherwise: BFGS relaxes the defect's forms to 0.015 eV/Å or for 150 steps, whichever comes first. Each hop is first relaxed halfway along, in up to 5 of the roomiest ways past the atoms in between. Only hops that may bear on a barrier, and a few more, get a band, by one of those ways. Another way gets one only if its middle lies below that band's top, so a lower way can be missed. A band starts with 5 to 9 images between its ends, and has springs of 1 eV/Å² and the improved tangent. FIRE moves it to 0.3 eV/Å or for 25 steps, and then, with its top image climbing and looser limits for the others, to 0.04 eV/Å or for 80 steps. A band that passes a resting place is split there. A top image that hasn't settled is then moved on its own, by BFGS. A hop is given up if its ends relax to other places, if over 0.12 eV/Å is left on its top image, or if an atom jumps over 2.2 Å between images. In a larger cell BFGS relaxes each form and saddle to 0.01 eV/Å or for 110 steps, with a saddle kept from moving along its band. Any band still running 120 minutes into the search is stopped, and so is any relaxation at 180 minutes.", "Fixed settings of DFT's correction of a hop: it takes up to 10 quasi-Newton steps, which start from the potential's force constants and move no atom over 0.2 Å. They end once the next is predicted to change the energy by under 0.02 eV, or 0.06 after the last that is allowed, and that change is added. A saddle whose first forces reach 0.15 eV/Å (rms) is also tested by a step off it, if any step is left. HSE06 takes its own such steps after the semilocal functional's, from that one's geometry and force constants wherever it has settled the cell.", "The values leave out spin–orbit coupling.", "The remaining notes are on the crystal's structure and ground state.", "The gap in r²SCAN is typically 20 to 30% too narrow, by our tests."], "caution": "Some of these results are doubtful; see the notes after them.", "values": {"barrier_eV": 0.68, "path_crosses_the_crystal": "along [2 0 −1]", "hops_calculated_in_DFT": [{"between": "the split form on O4/O4 and the split form on O4/O4", "length_Å": 1.03, "direction": "along [0 1 −2]", "saddle_above_the_lowest_form_eV": 0.39}, {"between": "O8 and O2", "length_Å": 2.48, "saddle_above_the_lowest_form_eV": 0.49}, {"between": "O6 and O1", "length_Å": 2.4, "saddle_above_the_lowest_form_eV": 0.53}, {"between": "O2 and O1", "length_Å": 2.47, "saddle_above_the_lowest_form_eV": 0.61}, {"between": "the split form on O4/O4 and O7", "atoms_move_by_Å": [2.55, 0.76], "saddle_above_the_lowest_form_eV": 0.68}, {"between": "the split form on O4/O4 and O7", "atoms_move_by_Å": [2.55, 1.73], "saddle_above_the_lowest_form_eV": 0.68}, {"between": "O8 and O8", "length_Å": 2.37, "saddle_above_the_lowest_form_eV": 0.68}, {"between": "O5 and O3", "length_Å": 2.42, "saddle_above_the_lowest_form_eV": 0.78}, {"between": "O6 and O5", "length_Å": 2.67, "saddle_above_the_lowest_form_eV": 0.85}, {"between": "the split form on O4/O4 and O2", "atoms_move_by_Å": [2.66, 0.76], "saddle_above_the_lowest_form_eV": 0.98}, {"between": "the split form on O4/O4 and O2", "atoms_move_by_Å": [2.66, 1.73], "saddle_above_the_lowest_form_eV": 0.98}, {"between": "O8 and the split form on O4/O4", "atoms_move_by_Å": [2.69, 1.73], "saddle_above_the_lowest_form_eV": 1.0}, {"between": "O8 and the split form on O4/O4", "atoms_move_by_Å": [2.69, 0.76], "saddle_above_the_lowest_form_eV": 1.0}, {"between": "O6 and O1", "length_Å": 2.86, "saddle_above_the_lowest_form_eV": 1.02}, {"between": "O2 and O2", "length_Å": 2.64, "saddle_above_the_lowest_form_eV": 1.08}, {"between": "O3 and O3", "length_Å": 2.54, "direction": "along [1 1 −2]", "saddle_above_the_lowest_form_eV": 1.13}], "energy_above_the_lowest_form_eV": {"O6": 0.0, "O8": 0.08, "the split form on O4/O4": 0.23, "O2": 0.49, "O1": 0.52, "O5": 0.53, "O7": 0.59, "O3": 0.78}, "neighbours_of_the_moving_ion": {"at_the_limiting_saddle": "2 Ti at 1.81 Å and 6 O at 2.47 to 2.80 Å", "nearest_other_atom_there": "O at 3.09 Å", "nearest_Ti_there_had_they_not_moved": "1.57 Å", "nearest_Ti_when_it_is_on_its_lattice_site": "2 at 1.92 to 2.02 Å"}, "by_the_learned_potential_alone": {"barrier_without_size_correction_eV": null, "energies_along_the_limiting_hop_without_size_correction_eV": [0.21, 0.47, 0.83, 0.96, 0.85, 0.49, 0.21], "limiting_hop_bows_by_Å": 0.0}}, "structure": {"cell": {"a": 4.891, "b": 5.16, "c": 9.853, "alpha": 91.16, "beta": 90.99, "gamma": 99.23}, "sites": [["Hf", "2i", 0.2148, 0.2923, 0.228], ["Ti", "2i", 0.2172, 0.2761, 0.7245], ["Ti", "2i", 0.2349, 0.7904, 0.5234], ["Ti", "2i", 0.2372, 0.7901, 0.0265], ["O", "2i", 0.0377, 0.0412, 0.3764], ["O", "2i", 0.0461, 0.0427, 0.8702], ["O", "2i", 0.0598, 0.5562, 0.3781], ["O", "2i", 0.0687, 0.5327, 0.881], ["O", "2i", 0.4231, 0.6312, 0.6524], ["O", "2i", 0.4411, 0.1368, 0.5934], ["O", "2i", 0.4409, 0.6567, 0.1605], ["O", "2i", 0.4441, 0.1448, 0.0863]], "relaxed_in": "r²SCAN", "starting_structure": "an ordered model of a disordered alloy, made by putting other elements into a structure from the Materials Project or the Crystallography Open Database and relaxing it with the learned potential PET-OMat"}, "ground_state": {"method": "r²SCAN", "program": "dft", "energy_above_hull_meV_per_atom": 50, "magnetic_order": "none"}, "notes_on_the_results": {"notes": ["As the potential relaxes it in this supercell, without DFT, the vacancy is lowest at O6. It is 0.21 eV higher at O8; 0.28 eV higher when split, with one O between two empty sites, O4 and O4, that lie 2.47 Å apart (that O has 2 Ti at 1.95 to 2.06 Å and 1 Hf at 2.20 Å); 0.48 eV higher at O5; and 0.51 eV higher at O7. A plain vacancy at O4 isn't stable.", "The path also needs 1 other kind of hop, with a lower saddle, which this calculation left to the potential.", "The barrier isn't corrected for the strain between the defect and its periodic copies, which is often worth 0.1 eV. The potential's correction, from a cell of 288 atoms (13.8 Å), wasn't applied, since the potential misses HSE06's energy for a form or saddle here by over 0.2 eV.", "For comparison, r²SCAN by the DFT code puts the limiting saddle 0.81 eV above the same form of the vacancy, in the same supercell, where HSE06 has 0.68.", "On the vacancy as r²SCAN had relaxed it, HSE06 found forces of 0.18 eV/Å (rms), and took 1 step, which moved atoms by up to 0.09 Å. On the saddle as r²SCAN had relaxed it, HSE06 found forces of 0.18 eV/Å (rms), and took 1 step, which moved atoms by up to 0.07 Å.", "Of 62 candidate hops, the potential has a finished band for 32. With no correction for the cell's size, it has the limiting hop's top at 0.96 eV. The lowest hops that this calculation left to the potential are one from O6 to O6, of 2.43 Å, with its top at 0.13 eV; one from the split form on O4/O4 to O3, in which 2 atoms move together, by 2.63 and 1.73 Å, at 1.17 eV; one from O6 to O5, of 2.62 Å, at 1.17 eV. Those with no finished band include one from O1 to O1, of 2.50 Å, whose roughly relaxed middle lies at 1.35 eV.", "The potential's own barrier has no value, since the vacancy's forms shift against each other by 0.57 eV between supercells of 96 and 288 atoms. Taken as they stand, its energies give 0.96 eV in this supercell."]}, "run_times": {"this_property": ["HSE06 single point, 68 runs: from 25 s (24 atoms, 24 k-points) to 81 s (95 atoms, 1 k-point, charged cell) on 16 vCPUs (AMD EPYC), summing to 66 min.", "r²SCAN single point, 51 runs: from 9 s (24 atoms, 24 k-points) to 37 s (95 atoms, 1 k-point, charged cell) on 4 vCPUs (AMD EPYC), summing to 26 min.", "The learned potential PET-MAD, relaxations and nudged elastic bands for a vacancy's hops, then single points of the smaller cell in PET-OMat (95 atoms, at least 32 paths, minima and saddles relaxed again with 287 atoms): 44 min on 16 vCPUs (AMD EPYC).", "The learned potential PET-MAD, finite-difference Hessian to precondition DFT's steps, 24 runs (95 atoms): 77 s to 2.3 min each on 4 vCPUs (AMD EPYC), summing to 41 min.", "Together these used 34 vCPU-hours."]}}